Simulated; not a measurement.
{"step": "Al(EtCp)Cl* → AlCl* + (EtCp)*", "abbreviations": {"EtCp": "ethylcyclopentadienyl, C7H9"}, "face": "Ni₂Al₃(10-11)", "about": "Part of a network of reactions for the thermal atomic layer deposition of Ni2Al3 on itself. The slab was cut from the crystal at rev-vdW-DF2's lattice (a = 4.023, c = 4.895 Å), and is 8.5 Å thick, with its lowest 56% of atoms held and Al outermost. In rev-vdW-DF2 it had the lowest surface energy of 27 endings of 9 low-index faces that aren't polar, each in its smallest cell, at chemical potentials midway between those of the film's equilibria with its two neighbouring solids. In rev-vdW-DF2's tests of this slab with Cl, CO and an adatom, a finer k-mesh than the energies' moved an energy of adsorption by up to 0.01 eV (0.9%), a wider cell (where the site was the same) by 0.01 eV (0.9%), and more held layers by 0.04 eV (2.9%), where the percentages are of those energies' mean size.", "method": "Plane-wave PAW DFT in our DFT code. rev-vdW-DF2 made the structures and vibrations, from starts that learned potentials proposed, and r²SCAN+rVV10, optB88-vdW and RPBE are single points on those structures. optB88-vdW is close kin to rev-vdW-DF2, so their agreement shows little, and RPBE has no dispersion, so it binds large fragments too weakly. A star marks what is adsorbed. Each fragment is alone in its cell on a clean face, where a film that grows is crowded and rough. Energies are electronic, with no zero-point energy unless they say so. The slab is Al60Ni30, with its lowest 50 atoms held, in a cell of 1.21 nm² by 27.5 Å, with a dipole correction. Its k-mesh is 2×2 shifted for structures and 3×3 for energies, which are extrapolated from a Gaussian smearing of 0.2 eV. Each energy had a search for lower electronic states. rev-vdW-DF2's also tested for a magnet, and the other methods have spin only where it found one. Wavenumbers are with the slab held still, so by the reduced mass the stretch of a bond to one of its atoms is too low, by up to about half where that atom is much the lighter. Reactants and products are each at their lowest found, and apart, from runs that aren't among those timed here. Atoms count as bonded within 1.22 times the sum of their covalent radii plus 0.1 Å, and hollows of different stacking aren't told apart.", "search": "The learned potential PET-MAD began 32 scans, and refined the lowest, which it also tried at 24 other places. Another learned potential climbed from 32 copies of the lowest tops. DFT tried 1 of the lowest paths, and a lower one may exist. Moves between sites and conformers are taken to be faster than the step. One calculator jumped between all these structures, which is the likely cause of any warning on its trajectory's energy.", "known_errors": ["Against 15 barriers of small molecules on Ru, Rh, Ir and NiAl, derived from measurements (three are those of functionals that match molecular beams, one of them RPBE), the mean absolute error was 0.41 eV (46% of the mean size) in rev-vdW-DF2, 0.50 (55%) in r²SCAN+rVV10, 0.35 (39%) in optB88-vdW and 0.16 (18%) in RPBE. On average rev-vdW-DF2 put the 7 from the gas 0.56 eV (77%) too low, the 5 splittings on the surface 0.29 eV (31%) too low and the 3 recombinations 0.28 eV (22%) too high. In rev-vdW-DF2, 29 differences between them of over 0.2 eV (0.87 on average) were 58% off, and 86% had the right sign. So rev-vdW-DF2 missed our pass mark (0.2 eV and 25%, with differences under 50% off and 85% right in sign). RPBE met it. Trends between faces are barely tested. No measured case had a halogen, a precursor or a large ligand, or was on Mo or a silicide.", "In all 26 whole reactions that were checked against tabulated enthalpies (of metal halides, carbonyls and RuO₄), all four methods put the way from the gaseous precursor to the film too far uphill, by a mean 1.6 to 1.9 eV a molecule (47% to 57% of the mean size). Their spread doesn't show this error, and how it's shared among the steps is unknown.", "A random 162 steps were searched again on PET-MAD alone, about three times as hard and from another seed. In rev-vdW-DF2 its top was over 0.1 eV lower (about 14% of a typical barrier) in 24, and that much higher in 11. Only 10 of the lower ones were converged saddles that lead to the products, and those were at most 0.5 eV lower.", "As a test of the program alone, VASP made r²SCAN+rVV10 single points on the same structures for 1099 steps of smaller fragments without spin. Its barriers differed from our DFT code's by a mean 0.004 eV (0.6% of their mean size), and by at most 0.03."], "outcome": "The top is a saddle that was converged on DFT's forces, with a negative curvature along its mode. DFT relaxations from its two sides gave the structures before and after it. Those could stop at 0.05 eV/Å, so either may be a shelf and no true minimum. It's the highest point of a path of several stages, not all of which DFT followed.", "top_above_the_reactants_eV": {"rev-vdW-DF2": 0.6, "r²SCAN+rVV10": 0.61, "optB88-vdW": 0.63, "RPBE": 0.45, "range": "0.18 eV, 31% of their mean size (0.03 eV without RPBE)"}, "reaction_energy_eV": {"rev-vdW-DF2": -0.68, "r²SCAN+rVV10": -0.65, "optB88-vdW": -0.68, "RPBE": -0.89, "range": "0.24 eV, 33% of their mean size (0.03 eV without RPBE)", "signs": "agree"}, "rates": {"about": "By transition-state theory, at kT/h over the highest in free energy of the top and the two sides, with no tunnelling, diffusion or count of equivalent paths. Where two fragments meet, a constant is per site, and is to be multiplied by both coverages. The adsorbate's atoms vibrate harmonically on a rigid slab, with imaginary modes and those under 50 cm⁻¹ raised to that, which understates the entropy of what is loosely bound.", "°C": [200, 300, 400], "forward": {"rev-vdW-DF2_zero_point_change_to_the_top_eV": 0.01, "rev-vdW-DF2_prefactor_over_the_top_at_300_°C_per_s": "2.8e+13", "log10_rate_constant_per_s": {"rev-vdW-DF2": [6.9, 8.1, 8.9], "r²SCAN+rVV10": [6.8, 8.0, 8.9], "optB88-vdW": [6.6, 7.8, 8.7], "RPBE": [8.5, 9.4, 10.1], "range": [1.9, 1.6, 1.4], "range_without_RPBE": [0.3, 0.3, 0.2]}}, "backward": {"rev-vdW-DF2_zero_point_change_to_the_top_eV": 0.01, "rev-vdW-DF2_prefactor_over_the_top_at_300_°C_per_s": "2.3e+13", "log10_rate_constant_per_s": {"rev-vdW-DF2": [-0.5, 2.0, 3.7], "r²SCAN+rVV10": [-0.2, 2.2, 3.9], "optB88-vdW": [-0.8, 1.7, 3.5], "RPBE": [-1.0, 1.5, 3.3], "range": [0.8, 0.7, 0.6], "range_without_RPBE": [0.6, 0.5, 0.4]}}}, "in_rev-vdW-DF2": {"apart": {"Al(EtCp)Cl*": "Al to 4 Al; C to 1 Al (×2); Cl to 1 Al", "AlCl*": "Al to 4 Al", "(EtCp)*": "C to 1 Al (×3)"}, "along_the_path": {"before": {"eV_against_the_top_on_the_structures_mesh": -0.3, "parting_Al1–C12_Å": 2.05, "bonded": "Al to 4 Al; Cl to 1 Al"}, "top": {"eV_against_the_top_on_the_structures_mesh": 0.0, "parting_Al1–C12_Å": 2.25, "bonded": "Al to 4 Al; C to 1 Al"}, "after": {"eV_against_the_top_on_the_structures_mesh": -0.25, "parting_Al1–C12_Å": 3.18, "bonded": "Al to 4 Al; C to 1 Al"}}, "at_the_top": {"bonds_to_the_slab_Å": {"Al1–Al(s)": [2.62, 2.67, 2.7, 2.81], "C16–Al(s)": [2.51]}, "own_bonds_Å": {"C2–C6": 1.53, "C6–C9": 1.5, "C9–C10": 1.4, "Al1–C12": 2.25, "C10–C12": 1.44, "C12–C14": 1.44, "C9–C16": 1.43, "C14–C16": 1.42, "Al1–Cl18": 2.19}, "bader_charge_e": -0.7, "bader_charges_e": {"Al1": 0.9, "C2": 0.03, "C6": 0.05, "C9": -0.03, "C10": -0.08, "C12": -0.39, "C14": -0.21, "C16": -0.27, "Cl18": -0.83}, "work_function_eV": {"clean": 3.87, "with_it": 4.1}, "largest_move_of_a_slab_atom_Å": 0.3, "wavenumbers_cm-1": "44i 44 51 64 80 85 90 119 156 172 183 224 229 268 299 415 437 565 588 604 680 709 743 754 807 848 899 974 995 1010 1033 1049 1059 1167 1209 1233 1292 1320 1343 1362 1373 1407 1445 1452 1479 2796 2917 2935 2999 3015 3027 3049 3090 3133", "structure_Å": "Al1 0.00 0.00 1.94; C2 4.86 -0.92 3.84; H3 5.89 -1.31 3.90; H4 4.45 -0.88 4.86; H5 4.27 -1.63 3.25; C6 4.85 0.46 3.19; H7 5.36 0.41 2.20; H8 5.50 1.16 3.77; C9 3.50 1.08 3.03; C10 2.27 0.54 3.44; H11 2.13 -0.42 3.92; C12 1.22 1.47 3.13; H13 0.29 1.56 3.70; C14 1.84 2.62 2.52; H15 1.37 3.60 2.43; C16 3.24 2.38 2.48; H17 3.99 3.18 2.42; Cl18 -0.77 -1.11 3.66; Al(s) -1.59 1.14 0.13; Al(s) 1.73 -0.88 0.06; Al(s) 1.09 1.85 0.13; Al(s) -0.90 -1.54 0.02; Al(s) 3.92 2.65 0.08"}}, "run_times": ["a search for a fragment's poses with the learned potential PET-MAD (108 atoms): 883 s on 16 vCPUs (AMD EPYC).", "a search for a step's saddles with the learned potential PET-MAD (108 atoms): 3,752 s on 16 vCPUs (Intel Xeon).", "rev-vdW-DF2 search for a saddle and its ends in our DFT code, with the learned potential PET-MAD choosing the steps, 2 runs (108 atoms): 839 to 2,139 s each on 16 vCPUs (AMD EPYC, Intel Xeon).", "rev-vdW-DF2 relaxation of a slab in our DFT code (90 atoms): 31 s on 16 vCPUs (AMD EPYC).", "rev-vdW-DF2 single point on a slab in our DFT code, with a search for lower electronic states, 3 runs (90 to 108 atoms): 22 to 587 s each on 16 vCPUs (AMD EPYC, Intel Xeon).", "r²SCAN+rVV10 single point on a slab in our DFT code, with a search for lower electronic states, 2 runs (90 to 108 atoms): 164 to 209 s each on 16 vCPUs (AMD EPYC, Intel Xeon).", "optB88-vdW single point on a slab in our DFT code, with a search for lower electronic states, 2 runs (90 to 108 atoms): 95 to 123 s each on 16 vCPUs (AMD EPYC, Intel Xeon).", "RPBE single point on a slab in our DFT code, with a search for lower electronic states, 2 runs (90 to 108 atoms): 94 to 205 s each on 16 vCPUs (Intel Xeon).", "searches for saddles and their ends with a learned potential, and not DFT (108 atoms): 26 s on one shared H100.", "rev-vdW-DF2 force constants of an adsorbate by finite differences in our DFT code, 3 runs (108 atoms): 577 to 1,194 s each on 16 vCPUs (AMD EPYC, Intel Xeon)."]}